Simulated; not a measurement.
{"formula": "Ni2Ir", "space_group": "C2/m", "property": "magnetic moments under pressure", "method": {"name": "r²SCAN, from cells of slightly less and more volume with the shape and atoms relaxed, at 0 K", "program": "dft", "known_error": "In our tests of r²SCAN on three strongly magnetic metals, the net moment's fall with pressure was within 12% of the measured one in two of them, but three times too small in YFe₂, and in 29 crystals whose d ln m/d ln V was 1 or more, another meta-GGA found no magnetic order in half, and typically differed by a factor of two in the rest."}, "notes": ["The values leave out spin–orbit coupling.", "The remaining notes are on the crystal's structure and ground state.", "r²SCAN can give a metal moments that are too large, or that the real one lacks, and can choose the wrong order."], "values": {"log_moment_slope_with_log_volume": 2.9, "hydrostatic_bulk_modulus_GPa": 242}, "structure": {"cell": {"a": 12.572, "b": 2.617, "c": 4.401, "beta": 96.4}, "sites": [["Ni", "4i", 0.0852, 0, 0.3618], ["Ni", "4i", 0.251, 0, 0.7466], ["Ir", "4i", 0.4128, 0, 0.144]], "relaxed_in": "r²SCAN", "starting_structure": "a calculated one from the Alexandria database"}, "ground_state": {"method": "r²SCAN", "program": "dft", "energy_above_hull_meV_per_atom": 59, "magnetic_order": "ferromagnetic"}, "notes_on_the_results": {"notes": ["With 2% less and more volume (steps of 0.02 in ln V), and the shape and atoms relaxed, in the same magnetic order, the pressure changes by +5.05 and −4.64 GPa, which is a bulk modulus of 242 GPa. Each 1% of volume changes a by 0.37%, b by 0.26% and c by 0.36%, and the angles too.", "The integral of the spin density's size, which is 0.82 μB per atom, changes by −6.35% when squeezed and by +5.27% when stretched, so d ln m/d ln V is 2.90. The net moment changes by −0.132 and +0.108 μB per formula unit.", "The remaining notes are on the crystal's structure and ground state.", "Another structure of this formula, one from Alexandria in space group Cmcm, lies 12 meV per atom below the crystal."]}, "run_times": {"this_property": ["r²SCAN relaxation in a fixed cell, 9 runs (6 atoms, 1,200 k-points, spin-polarised): from 17 s (2 steps) to 53 s (3 steps) on 16 vCPUs (AMD EPYC), summing to 4.7 min."]}}